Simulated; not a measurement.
{"formula": "FeCo6Pt", "space_group": "C2/m", "property": "Bader charges", "method": {"name": "r²SCAN, with Bader's analysis of the density", "program": "our DFT code", "known_error": "In our tests on over 100 crystals, our DFT code's and VASP's mean charges of an element differed by 0.01 e in the median, and by about 0.3 e at most, in perchlorates, where our DFT code's match a calculation with all the electrons."}, "notes": ["Sites are numbered by element in the order of the structure's list, and are given only where an element's atoms differ by 0.05 e or more.", "A Bader charge is not an oxidation state: in a salt it's usually smaller, and in an alloy it also counts how the atoms share the space.", "Our own script averages the atoms' charges, and gives any maximum of the density on a bond between two like atoms of a non-metal or metalloid to those atoms.", "Electrons between the atoms, as in an electride, count as an atom's unless the density has a maximum there.", "The values leave out spin–orbit coupling.", "The remaining notes are on the crystal's structure and ground state.", "r²SCAN puts the magnetic metals Cr, Fe and Co too low in energy beside many of their compounds, so one that has been made can seem unstable, most of all where that element is among its competing phases.", "r²SCAN can give a metal moments that are too large, or that the real one lacks, and can choose the wrong order."], "structure": {"cell": {"a": 8.055, "b": 3.575, "c": 7.235, "beta": 116.72}, "sites": [["Fe", "2a", 0, 0, 0], ["Co", "4i", 0.2437, 0, 0.3644], ["Co", "4i", 0.2531, 0, 0.8781], ["Co", "4i", 0.4958, 0, 0.2413], ["Pt", "2c", 0, 0, 0.5]], "relaxed_in": "r²SCAN", "starting_structure": "a calculated one from the Alexandria database"}, "values": {"mean_charges_e": {"Fe": 0.27, "Co": 0.11, "Pt": -0.93}, "charges_of_unlike_sites_e": {"Co1": 0.21, "Co2": 0.02, "Co3": 0.1}, "mean_basin_volumes_Å3": {"Fe": 10.8, "Co": 10.8, "Pt": 17.2}}, "ground_state": {"method": "r²SCAN", "program": "our DFT code", "energy_above_hull_meV_per_atom": 91, "magnetic_order": "ferromagnetic"}, "run_times": {"this_property": ["Our DFT code, r²SCAN single point with Bader charges (8 atoms, 960 k-points, spin-polarised): 53 s on 16 vCPUs (AMD EPYC)."]}}